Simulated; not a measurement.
{"formula": "ZrVSi", "space_group": "I4/mmm", "property": "plasma frequency and Fermi velocity", "method": {"name": "r²SCAN", "program": "The DFT code and BoltzTraP2 26.3.1", "known_error": "In our tests on 28 metals, its plasma frequencies missed the measured ones by 13% in the median and were mostly too high, most of all in the magnets Fe and FeSn, at 1.7 and 2.6 times the measured."}, "notes": ["BoltzTraP2 interpolated the bands from 693 irreducible k-points. The sums over the Fermi surface are at 300 K, without spin–orbit coupling. The plasma frequency is Drude's, unscreened. All electrons are taken to have one mean free path λ, which isn't calculated. Correlations that make electrons heavier are left out.", "These are the figures of the magnetic order that is given, and can change much with that order."], "caution": "The crystal's structure or ground state is in some doubt; see the notes after the results.", "values": {"plasma_frequency_eV": 3.33, "rms_fermi_velocity_1e5_m_per_s": 4.06, "resistivity_times_mean_free_path_1e-16_ohm_m2": 18.9, "lowest_plasma_frequency_eV": 2.47, "highest_plasma_frequency_eV": 3.69, "resistivity_times_mean_free_path_along_best_axis_1e-16_ohm_m2": 15.8, "resistivity_times_mean_free_path_along_worst_axis_1e-16_ohm_m2": 30.7}, "structure": {"cell": {"a": 3.704, "c": 14.391}, "sites": [["Zr", "4e", 0, 0, 0.1765], ["V", "4c", 0, 0.5, 0], ["Si", "4e", 0, 0, 0.3739]], "relaxed_in": "r²SCAN", "starting_structure": "a calculated one from the Alexandria database"}, "ground_state": {"method": "r²SCAN", "program": "dft", "energy_above_hull_meV_per_atom": 13, "magnetic_order": "antiferromagnetic"}, "notes_on_the_results": {"notes": ["The plasma frequency is 3.69 eV in the ab plane and 2.47 along c, with a root mean square of 3.33. On their own k-mesh, these sums have 0.42 states per eV and atom at the Fermi level.", "The resistivity times λ is 15.8 × 10⁻¹⁶ Ω m² in the ab plane and 30.7 along c, with a harmonic mean of 18.9.", "The remaining notes are on the crystal's structure and ground state.", "The crystal lies 13 meV per atom above another structure of this formula, a measured one (COD 9008332) in space group P4/nmm.", "Only some starts reach its moments, and DFT often gives such a metal moments that the real one lacks, so this one's may not be real."]}, "run_times": {"this_property": ["r²SCAN single point with band energies, 7 runs (12 atoms, 512 k-points, spin-polarised): from 20 s (bands at 112 k-points) to 42 s (bands at 693 k-points) on 16 vCPUs, summing to 3.5 min.", "BoltzTraP2, band interpolation and Boltzmann transport, 4 runs (12 atoms): from 4 s (16 bands, 56 irreducible k-points) to 10 s (16 bands, 693 irreducible k-points) on 4 vCPUs, summing to 23 s.", "Together these used 58 vCPU-minutes."]}}